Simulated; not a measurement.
{"formula": "ZnSeO3", "space_group": "Pbca", "property": "electric field gradients and quadrupole couplings", "method": {"name": "r²SCAN", "program": "dft", "known_error": "In our tests on 74 crystals, 83 quadrupole couplings of various elements lay typically 10% from the measured ones, and within 25% four times in five, though small ones can be far off."}, "notes": ["The gradients are for atoms at rest. Vzz is the tensor's principal value of largest size. A coupling is the size of eQVzz/h, for the isotope's tabulated quadrupole moment Q (Stone, IAEA, INDC(NDS)-0833, 2021). A site's number counts its element's sites in the structure's order.", "The remaining notes are on the crystal's structure and ground state.", "The gap in r²SCAN is typically 20 to 30% too narrow, by our tests."], "caution": "The crystal's structure or ground state is in some doubt; see the notes after the results.", "values": {"sites": {"Zn": {"Vzz_1e21_V_per_m2": -3.6, "asymmetry": 0.68, "Vzz_axis": "towards a neighbouring O", "isotope": "67Zn", "quadrupole_coupling_size_MHz": 10.6, "highest_NQR_line_MHz": 2.96}, "Se": {"Vzz_1e21_V_per_m2": -36.2, "asymmetry": 0.12}, "O1": {"Vzz_1e21_V_per_m2": 12.9, "asymmetry": 0.65, "isotope": "17O", "quadrupole_coupling_size_MHz": 7.97, "highest_NQR_line_MHz": 2.23}, "O2": {"Vzz_1e21_V_per_m2": 13.8, "asymmetry": 0.4, "isotope": "17O", "quadrupole_coupling_size_MHz": 8.53, "highest_NQR_line_MHz": 2.48}, "O3": {"Vzz_1e21_V_per_m2": 14.0, "asymmetry": 0.37, "isotope": "17O", "quadrupole_coupling_size_MHz": 8.69, "highest_NQR_line_MHz": 2.54}}}, "structure": {"cell": {"a": 6.222, "b": 11.983, "c": 7.246}, "sites": [["Zn", "8c", 0.1344, 0.0953, 0.1083], ["Se", "8c", 0.1098, 0.1425, 0.5439], ["O", "8c", 0.0185, 0.5933, 0.153], ["O", "8c", 0.1585, 0.5654, 0.5292], ["O", "8c", 0.1996, 0.233, 0.9666]], "relaxed_in": "r²SCAN", "starting_structure": "a measured one from the Crystallography Open Database"}, "ground_state": {"method": "r²SCAN", "program": "dft", "energy_above_hull_meV_per_atom": 0, "magnetic_order": "none"}, "notes_on_the_results": {"notes": ["The remaining notes are on the crystal's structure and ground state.", "Only estimates put some other structures of this formula higher, so one may still be lower. They rest partly on a stored DFT result in the DFT code's r²SCAN+rVV10, shifted by a fit to the scale of the DFT code's r²SCAN, and partly on a structure that a learned potential relaxed, and DFT didn't."]}, "run_times": {"this_property": ["r²SCAN single point with electric field gradients (40 atoms, 90 k-points): 16 s on 16 vCPUs (AMD EPYC)."]}}